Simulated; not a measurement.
{"formula": "Ca2ZnAsP", "space_group": "Cmc2_1", "property": "refractive index and optical absorption", "method": {"name": "r²SCAN by independent particles, moved to HSE06's gap, without excitons, local fields, phonons or spin–orbit coupling", "program": "dft", "known_error": "In our tests on 54 crystals with direct gaps over 1.2 eV, it missed the refractive index measured below the gap by 3% on average, while Abbe numbers were about a quarter too high, and absorption near the edge was often only half the measured."}, "notes": ["The onsets share the error of HSE06's gap. In our tests on 150 semiconductors to which it gave 1 to 4 eV, HSE06 missed the measured gap by 0.3 eV on average, and was up to about 1 eV too narrow in ionic ones.", "The remaining notes are on the crystal's structure and ground state.", "The gap in r²SCAN is typically 20 to 30% too narrow, by our tests."], "caution": "Some of these results are doubtful; see the notes after them.", "structure": {"cell": {"a": 4.141, "b": 15.839, "c": 6.933}, "sites": [["Ca", "4a", 0, 0.0289, 0], ["Ca", "4a", 0, 0.1999, 0.3196], ["Zn", "4a", 0, 0.4071, 0.1498], ["As", "4a", 0, 0.1711, 0.7435], ["P", "4a", 0, 0.4391, 0.7925]], "relaxed_in": "r²SCAN", "starting_structure": "a calculated one from the Open Quantum Materials Database"}, "values": {"refractive_index_at_long_wavelengths": 2.93, "electronic_permittivity": 8.58, "refractive_index_at_589_nm": 3.4, "refractive_index_at_589_nm_by_polarisation": {"along a": 3.4, "along b": 3.45, "along c": 3.33}, "birefringence_at_long_wavelengths": 0.049, "birefringence_at_589_nm": 0.12, "abbe_number": null, "onset_of_direct_absorption_at_1_per_μm_eV": 1.94, "onset_above_band_gap_eV": 0.33, "onset_of_direct_absorption_at_10_per_μm_eV": 2.8, "direct_absorption_at_589_nm_per_μm": 2.8, "efficiency_of_an_ideal_solar_cell_0.5_μm_thick_by_direct_absorption_percent": 18.9}, "ground_state": {"method": "r²SCAN", "program": "dft", "energy_above_hull_meV_per_atom": 5, "magnetic_order": "none"}, "notes_on_the_results": {"notes": ["Every transition is moved up by 0.37 eV, which makes the least direct gap 1.84 eV, as in HSE06. The band gap in HSE06 is 1.61 eV, and without phonons nothing is absorbed between the two.", "The transition across r²SCAN's least direct gap, at Γ, is weak: its Kane energy 2|p|²/m is 0.23 eV, as a mean over polarisations (0.69 along a, 0.00 along b and 0.00 along c). The first transition at that point whose mean Kane energy is 1 eV or more lies 0.10 eV higher.", "Some polarisation reaches 1 per μm at 1.93 eV, and at 2.16 eV all of them do, a spread of 0.23 eV. By axis, it is first reached at 2.16 eV along a, 1.94 eV along b and 1.93 eV along c.", "Up to 9 eV, the mean ε₂, smoothed, has peaks of 15 at 3.6 eV and 16 at 4.3 eV.", "Light of 589 nm lies above the direct gap, so the index there is the real part of a complex one, which we haven't tested and which can change fast with the wavelength. The mean index rises by 0.3169 from 656 to 486 nm, for an Abbe number of 7.6, which doesn't count, since the crystal absorbs at or near those wavelengths.", "Sunlight (AM1.5G) offers 25.1 mA/cm² above the band gap of 1.61 eV, of which a film 500 nm thick on a mirror, with no reflection at its front, absorbs 15.8 by direct transitions. With only the radiative loss of a perfect absorber with that gap, a film's efficiency would be 18.9%."]}, "run_times": {"this_property": ["HSE06 single point with band energies (10 atoms, 80 k-points, bands at 2 k-points): 39 s on 16 vCPUs (AMD EPYC).", "r²SCAN single point with independent-particle optics, 2 runs (10 atoms, 80 k-points): 28 s (1 k-point for the optics, 36 empty bands) and 4.7 min (63 empty bands) on 4 vCPUs (AMD EPYC).", "Together these used 31 vCPU-minutes."]}}